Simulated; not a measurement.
{"formula": "MgPd4Cu", "space_group": "C2/m", "property": "plasma frequency and Fermi velocity", "method": {"name": "r²SCAN", "program": "The DFT code and BoltzTraP2 26.3.1", "known_error": "In our tests on 28 metals, its plasma frequencies missed the measured ones by 13% in the median and were mostly too high, most of all in the magnets Fe and FeSn, at 1.7 and 2.6 times the measured."}, "notes": ["BoltzTraP2 interpolated the bands from 1796 irreducible k-points. The sums over the Fermi surface are at 300 K, without spin–orbit coupling. The plasma frequency is Drude's, unscreened. All electrons are taken to have one mean free path λ, which isn't calculated. Correlations that make electrons heavier are left out."], "values": {"plasma_frequency_eV": 5.77, "rms_fermi_velocity_1e5_m_per_s": 6.29, "resistivity_times_mean_free_path_1e-16_ohm_m2": 10.5, "lowest_plasma_frequency_eV": 5.41, "highest_plasma_frequency_eV": 6.21, "resistivity_times_mean_free_path_along_best_axis_1e-16_ohm_m2": 8.52, "resistivity_times_mean_free_path_along_worst_axis_1e-16_ohm_m2": 13.0}, "structure": {"cell": {"a": 11.026, "b": 2.87, "c": 5.682, "beta": 105}, "sites": [["Mg", "2a", 0, 0, 0], ["Pd", "4i", 0.3384, 0, 0.1742], ["Pd", "4i", 0.3432, 0, 0.6666], ["Cu", "2c", 0, 0, 0.5]], "relaxed_in": "r²SCAN", "starting_structure": "a calculated one from the Alexandria database"}, "ground_state": {"method": "r²SCAN", "program": "dft", "energy_above_hull_meV_per_atom": 36, "magnetic_order": "none"}, "notes_on_the_results": {"notes": ["The plasma frequency is 6.21 eV along b, 5.66 at 22° from the normal to the ab plane and 5.41 at 2° from [10−1], with a root mean square of 5.77. On their own k-mesh, these sums have 0.46 states per eV and atom at the Fermi level.", "The resistivity times λ is 8.52 × 10⁻¹⁶ Ω m² along b, 10.8 at 7° from c and 13.0 at 7° from the normal to the bc plane, with a harmonic mean of 10.5."]}, "run_times": {"this_property": ["r²SCAN single point with band energies (6 atoms, 525 k-points, bands at 239 k-points): 21 s on 4 vCPUs (AMD EPYC).", "r²SCAN single point with band energies, 5 runs (6 atoms, 525 k-points): from 9 s (bands at 614 k-points) to 13 s (bands at 898 k-points) on 16 vCPUs (AMD EPYC), summing to 55 s.", "BoltzTraP2, band interpolation and Boltzmann transport, 3 runs (6 atoms, 7 bands): from 12 s (239 irreducible k-points) to 21 s (1,796 irreducible k-points) on 4 vCPUs (AMD EPYC), summing to 47 s.", "Together these used 19 vCPU-minutes."]}}